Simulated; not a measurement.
{"formula": "K4Er3TmTe8", "space_group": "R-3m", "property": "effective masses", "method": {"name": "r²SCAN+rVV10 without spin–orbit coupling or phonons, as the bare bands' conductivity masses, averaged over each edge's carriers at 300 K", "program": "Our DFT code and BoltzTraP2 26.3.1", "known_error": "We have no test with 4f electrons in the core, and in our tests against HSE06 with spin–orbit coupling, r²SCAN's mean masses were 8% off for the electrons of 12 semiconductors and 13% off for the holes of nine, which were mostly too light."}, "notes": ["A carrier's mass is the harmonic mean over directions.", "The distance to the next band is the least at one k-point, among the states within 0.1 eV of the edge.", "Spin–orbit coupling on its heavy atoms can change the masses markedly.", "Real 4f levels, which are left out, can lie within the gap, and then take the place of a band edge.", "Spin–orbit coupling splits a degenerate valence top, and can make the holes' density-of-states mass lighter.", "The calculated cell is nearly 4 copies of a smaller one. That folds the bands, so the next band can be the same one, brought from another wavevector.", "The remaining notes are on the crystal's structure and ground state.", "Er and Tm are calculated as trivalent, with their 4f electrons held in the core, so those moments and levels are left out. Their PAW files are pslibrary's, regenerated with an added f projector that was set by agreement with VASP.", "Tm's empty 4f level may really lie below the conduction band, and narrow the gap.", "The gap in r²SCAN+rVV10 is typically 20 to 30% too narrow, by our tests.", "With spin–orbit coupling a gap in r²SCAN+rVV10 is usually too narrow, so it needn't be nearer the real one than the gap without.", "The ground state's values with spin–orbit coupling are our DFT code's without it, plus the changes that VASP finds in r²SCAN, since our DFT code can't add it with our PAW files that hold 4f electrons in the core."], "caution": "The crystal's structure or ground state is in some doubt; see the notes after the results.", "values": {"electron_mass_mₑ": 0.49, "electron_masses_by_direction_mₑ": {"in the ab plane": 0.41, "along c": 0.75}, "electron_density_of_states_mass_mₑ": 1.3, "effective_density_of_conduction_states_at_300_K_per_cm3": 3.5e+19, "distance_to_the_next_conduction_band_eV": 0.0, "hole_mass_mₑ": 0.5, "hole_masses_by_direction_mₑ": {"in the ab plane": 0.36, "along c": 2.3}, "hole_density_of_states_mass_mₑ": 1.0, "effective_density_of_valence_states_at_300_K_per_cm3": 2.5e+19, "distance_to_the_next_valence_band_eV": 0.0}, "structure": {"cell": {"a": 8.833, "c": 24.283}, "sites": [["K", "3a", 0, 0, 0], ["K", "9e", 0.5, 0, 0], ["Er", "9d", 0.5, 0, 0.5], ["Tm", "3b", 0, 0, 0.5], ["Te", "6c", 0, 0, 0.2365], ["Te", "18h", 0.1662, 0.8338, 0.5697]], "relaxed_in": "r²SCAN+rVV10", "starting_structure": "a calculated one from the Alexandria database"}, "ground_state": {"method": "r²SCAN+rVV10", "program": "our DFT code", "energy_above_hull_meV_per_atom": 0, "magnetic_order_without_4f_moments": "none"}, "notes_on_the_results": {"notes": ["Three bands meet at the conduction bottom, to within 5 meV.", "Two bands meet at the valence top, to within 5 meV.", "The remaining notes are on the crystal's structure and ground state.", "The ground state's band edges weren't searched for again with spin–orbit coupling, so its gap with that may be too wide."]}, "run_times": {"this_property": ["Our DFT code, r²SCAN+rVV10 single point with band energies, 6 runs (16 atoms, 25 k-points): from 10 s (bands at 17 k-points) to 1.7 min (bands at 320 k-points) on 16 vCPUs (Intel Xeon), summing to 4.7 min.", "BoltzTraP2, band interpolation and Boltzmann transport (16 atoms, 6 bands, 585 irreducible k-points): 7 s on 4 vCPUs (AMD EPYC).", "Together these used 76 vCPU-minutes."]}}